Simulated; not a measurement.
{"formula": "LaCo3Cr4O12", "space_group": "Im-3", "property": "lattice thermal conductivity", "of": {"temperature_K": 300}, "method": {"name": "the phonons' Boltzmann equation with three-phonon, four-phonon and isotope scattering but none by spins, and wave-like tunnelling between branches, on forces from r²SCAN+U", "program": "The DFT code, phono3py 4.13 and FourPhonon 1.3, with our own scripts for the force constants", "known_error": "In our test of r²SCAN near 300 K on 44 crystals that are bonded in three dimensions, it lay typically 13% above single crystals' measured values and 50% above polycrystals', and one in ten was off by a factor of 2. None of those was a metal or a magnet, or held hydrogen."}, "notes": ["The conductivity is a mean over directions, for the perfect lattice as it is at 0 K, whether or not that survives to this temperature.", "The force constants were fitted to the forces in 26 randomly displaced supercells, with Born charges found by perturbation theory with PBEsol+U, on the crystal as relaxed in that, with a U of 3.32 eV on Co and 2.8 eV on Cr.", "The strongest bonds set the cubic forces' share, which says little of a loosely held atom.", "The carriers' medians are weighted by the heat that each mode carries, and that of the free path needn't be the product of the other two. These medians follow whichever modes still carry the heat, so more scattering can raise them.", "Branches are counted from the lowest at each wavevector.", "The phonons' mesh has 343 wavevectors, and a listed mode's share of the heat is that of all its equivalent wavevectors together. The modes nearest Γ also stand for the longer waves that the mesh misses, so their shares, and those of the lowest frequencies, depend on the mesh.", "Tunnelling between branches is in the conductivity, and is left out of the shares of the heat and of the medians.", "The crystal is taken as perfectly ordered, and any mixing of its elements on one kind of site, as in a solid solution, would usually lower the conductivity, and greatly if their masses differ widely.", "The heat capacity and the diffusivity too are the vibrations' alone.", "Wavevectors q are in the reciprocal axes of the conventional cell.", "The remaining notes are on the crystal's structure and ground state.", "In our tests on oxides, the gap in r²SCAN with a U missed measured ones by 0.5 eV on average, and was about as often too wide as too narrow.", "r²SCAN+U can choose the wrong magnetic order, or give one to a crystal that really has none."], "structure": {"cell": {"a": 7.349}, "sites": [["La", "2a", 0, 0, 0], ["Co", "6b", 0, 0.5, 0.5], ["Cr", "8c", 0.25, 0.25, 0.25], ["O", "24g", 0, 0.1746, 0.312]], "relaxed_in": "r²SCAN+U (U = 2.3 eV on Co and 1 eV on Cr)", "starting_structure": "a calculated one from the Alexandria database"}, "values": {"conductivity_W_per_m_K": 14, "isotopically_pure_conductivity_W_per_m_K": 14, "conductivity_in_100_nm_grains_W_per_m_K": 7.6, "frequency_below_which_heat_is_carried_in_100_nm_grains_cm-1": {"50%": 106, "90%": 293}, "percent_of_heat_by_the_lowest_three_branches_in_100_nm_grains": 68, "lattice_thermal_diffusivity_mm2_per_s": 4.4, "isochoric_heat_capacity_MJ_per_m3_K": 3.08, "heat_carriers": {"median_free_path_nm": 90, "median_speed_km_per_s": 4.0, "median_lifetime_ps": 16, "percent_of_heat_capacity_that_carries_half_the_heat": 0.59}, "frequency_below_which_heat_is_carried_cm-1": {"50%": 79, "90%": 247}, "percent_of_heat_by_frequency_cm-1": {"0 to 50": 14, "50 to 100": 50, "100 to 150": 18, "150 to 200": 4, "200 to 250": 4, "250 to 300": 5, "over 300": 5}, "percent_of_heat_by_branch": {"1": 28, "2": 24, "3": 30, "4": 1, "5": 1, "6": 1, "7 to 60": 15}, "modes_that_carry_the_most_heat": [{"branch": 3, "at": "q = (1/7, 1/7, 0)", "equivalent_wavevectors": 12, "frequency_cm-1": 70, "speed_km_per_s": 7.3, "lifetime_ps": 32, "percent_of_heat": 17.3}, {"branch": 1, "at": "q = (1/7, 1/7, 0)", "equivalent_wavevectors": 12, "frequency_cm-1": 37, "speed_km_per_s": 4.0, "lifetime_ps": 52, "percent_of_heat": 8.2}, {"branch": 3, "at": "q = (2/7, 1/7, 1/7)", "equivalent_wavevectors": 24, "frequency_cm-1": 115, "speed_km_per_s": 5.7, "lifetime_ps": 16, "percent_of_heat": 7.7}, {"branch": 2, "at": "q = (1/7, 1/7, 0)", "equivalent_wavevectors": 12, "frequency_cm-1": 42, "speed_km_per_s": 4.4, "lifetime_ps": 31, "percent_of_heat": 6.2}, {"branch": 1, "at": "q = (2/7, 1/7, 1/7)", "equivalent_wavevectors": 24, "frequency_cm-1": 66, "speed_km_per_s": 4.0, "lifetime_ps": 19, "percent_of_heat": 4.3}, {"branch": 2, "at": "q = (2/7, 1/7, 1/7)", "equivalent_wavevectors": 24, "frequency_cm-1": 68, "speed_km_per_s": 4.0, "lifetime_ps": 16, "percent_of_heat": 3.8}, {"branch": 2, "at": "q = (2/7, 0, 0)", "equivalent_wavevectors": 6, "frequency_cm-1": 52, "speed_km_per_s": 4.0, "lifetime_ps": 52, "percent_of_heat": 3.5}, {"branch": 1, "at": "q = (2/7, 0, 0)", "equivalent_wavevectors": 6, "frequency_cm-1": 52, "speed_km_per_s": 3.9, "lifetime_ps": 42, "percent_of_heat": 2.6}], "heat_capacity_weighted_anharmonic_linewidth_percent_of_frequency": 0.98, "cubic_forces_at_classical_thermal_displacements_percent_of_harmonic": 13, "four_phonon_percent_of_heat_carrying_phonons_scattering": 4, "tunnelling_percent_of_conductivity": 4}, "ground_state": {"method": "r²SCAN+U", "program": "dft", "energy_above_hull_meV_per_atom": 62, "magnetic_order": "antiferromagnetic"}, "notes_on_the_results": {"notes": ["The forces are those of the antiferromagnetic state that was calculated, at 0 K. Its spins or orbitals then have less symmetry than the crystal, so the fit averages the force constants over their domains, and misses the harmonic forces by 1.2%. Heat that the spins carry is left out, and so is their scattering of phonons. That scattering would lower the lattice's part, above all where the spins are disordered. In our test at 300 K, MnF₂, MnO and MnTe, and NiO and Fe₂O₃ with a U, came out at 0.7 to 1.4 times their measured conductivities, but Cr₂O₃ at 3.4 times.", "The conductivity would be 4% higher without four-phonon scattering, and unchanged in the relaxation-time approximation.", "Our own correction for the longest sound waves, which phono3py's mesh samples poorly, gives 17% of the conductivity.", "The grains' walls are taken to scatter every phonon. The conductivity in grains includes 0.51 W/(m K) of tunnelling, which was calculated again with the walls' scattering added to the modes' widths.", "Tunnelling isn't calculated again for the mean values without four-phonon scattering and with one isotope of each element, but is held at 0.51 W/(m K).", "By the fitted force constants, the lowest optical mode at Γ is 139 cm⁻¹, with 72% of its kinetic energy on La, 12% on Co and 11% on Cr; and the lowest mode of the waves that double the cell, at N, is 104 cm⁻¹, moving the atoms mostly across the wavevector, with 53% of its kinetic energy on La, 22% on O and 16% on Cr. A mode can be low because its atoms are heavy, so these shares needn't show which atom is held most loosely.", "A separate calculation of its harmonic spectrum, by frozen waves, found no imaginary mode at its own wavevectors."]}, "run_times": {"this_property": ["Drawing of randomly displaced supercells: 2 s on 4 vCPUs (AMD EPYC).", "r²SCAN+U single point, 28 runs (spin-polarised): from 6.0 min (120 atoms, 2×2×2 k-mesh) to 26 min (200 atoms, 6 k-points) on 16 vCPUs (AMD EPYC), summing to 6.9 h.", "r²SCAN+U single point, 2 runs (200 atoms, 12 k-points, spin-polarised): 33 to 40 min each on 32 vCPUs (AMD EPYC).", "PBEsol+U single point, 2 runs (40 atoms, 3×3×3 k-mesh, spin-polarised): 17 to 20 s each on 4 vCPUs (AMD EPYC).", "PBEsol+U single point (40 atoms, 5×5×5 k-mesh, spin-polarised): 21 s on 16 vCPUs (AMD EPYC).", "PBEsol+U search for the lowest filling of the orbitals (40 atoms, 2×2×2 k-mesh, spin-polarised, light settings): 3.1 min on 4 vCPUs (AMD EPYC).", "PBEsol+U relaxation (40 atoms, 3×3×3 k-mesh, spin-polarised, 5 steps): 16 s on 16 vCPUs (AMD EPYC).", "PBEsol+U single point with band energies, 2 runs (40 atoms, 5×5×5 k-mesh, spin-polarised): 21 s (bands at 6 k-points) and 31 s (bands at 16 k-points) on 16 vCPUs (AMD EPYC).", "PBEsol+U DFPT permittivity and Born charges with their ground state (40 atoms, 54 k-points, 96-point k-mesh for the field's response in a reduced basis, spin-polarised): 8.6 min on 32 vCPUs (AMD EPYC).", "phono3py and FourPhonon, phonon Boltzmann transport with three-phonon scattering and randomly sampled four-phonon processes, after a fit of force constants to given forces (20 atoms, 343 three-phonon q-points): 99 s on 16 vCPUs (AMD EPYC).", "Together these used 155 vCPU-hours."]}}